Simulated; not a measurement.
{"step": "COH* → OH* + C*", "face": "η₂-CuAl(001)", "about": "Part of a network of reactions for the thermal atomic layer deposition of CuAl on itself. The slab was cut from the crystal at rev-vdW-DF2's lattice (a = 12.064, b = 4.085, c = 6.914 Å), and is 11.3 Å thick, with its lowest 70% of atoms held and Al and Cu outermost. That cell is monoclinic, with β = 124.9°. In rev-vdW-DF2 it had the lowest surface energy of 43 endings of 6 low-index faces that aren't polar, each in its smallest cell, at chemical potentials midway between those of the film's equilibria with its two neighbouring solids. In rev-vdW-DF2's tests of this slab with Cl, CO and an adatom, a finer k-mesh than the energies' moved an energy of adsorption by up to 0.02 eV (1.6%), a wider cell (where the site was the same) by 0.01 eV (1.1%), and more held layers by 0.05 eV (3.6%), where the percentages are of those energies' mean size. The film is taken to be this form of the crystal, though it may grow in another, or be amorphous.", "method": "Plane-wave PAW DFT in our DFT code. rev-vdW-DF2 made the structures and vibrations, from starts that learned potentials proposed, and r²SCAN+rVV10, optB88-vdW and RPBE are single points on those structures. optB88-vdW is close kin to rev-vdW-DF2, so their agreement shows little, and RPBE has no dispersion, so it binds large fragments too weakly. A star marks what is adsorbed. Each fragment is alone in its cell on a clean face, where a film that grows is crowded and rough. Energies are electronic, with no zero-point energy unless they say so. The slab is Al60Cu55, with its lowest 80 atoms held, in a cell of 1.23 nm² by 27.5 Å, with a dipole correction. Its k-mesh is 2×2 shifted for structures and 3×3 shifted for energies, which are extrapolated from a Gaussian smearing of 0.2 eV. Each energy had a search for lower electronic states. rev-vdW-DF2's also tested for a magnet, and the other methods have spin only where it found one. Wavenumbers are with the slab held still, so by the reduced mass the stretch of a bond to one of its atoms is too low, by up to about half where that atom is much the lighter. Reactants and products are each at their lowest found, and apart, from runs that aren't among those timed here. Atoms count as bonded within 1.22 times the sum of their covalent radii plus 0.1 Å, and hollows of different stacking aren't told apart.", "search": "The learned potential PET-MAD began 18 scans and 40 guesses with the bonds half made, and refined the lowest, which it also tried at 24 other places. Another learned potential climbed from 32 copies of the lowest tops. DFT tried 4 of the lowest paths, and a lower one may exist. Moves between sites and conformers are taken to be faster than the step. One calculator jumped between all these structures, which is the likely cause of any warning on its trajectory's energy.", "known_errors": ["Against 15 barriers of small molecules on Ru, Rh, Ir and NiAl, derived from measurements (three are those of functionals that match molecular beams, one of them RPBE), the mean absolute error was 0.41 eV (46% of the mean size) in rev-vdW-DF2, 0.50 (55%) in r²SCAN+rVV10, 0.35 (39%) in optB88-vdW and 0.16 (18%) in RPBE. On average rev-vdW-DF2 put the 7 from the gas 0.56 eV (77%) too low, the 5 splittings on the surface 0.29 eV (31%) too low and the 3 recombinations 0.28 eV (22%) too high. In rev-vdW-DF2, 29 differences between them of over 0.2 eV (0.87 on average) were 58% off, and 86% had the right sign. So rev-vdW-DF2 missed our pass mark (0.2 eV and 25%, with differences under 50% off and 85% right in sign). RPBE met it. Trends between faces are barely tested. No measured case had a halogen, a precursor or a large ligand, or was on Mo or a silicide.", "A random 162 steps were searched again on PET-MAD alone, about three times as hard and from another seed. In rev-vdW-DF2 its top was over 0.1 eV lower (about 14% of a typical barrier) in 24, and that much higher in 11. Only 10 of the lower ones were converged saddles that lead to the products, and those were at most 0.5 eV lower.", "As a test of the program alone, VASP made r²SCAN+rVV10 single points on the same structures for 1099 steps of smaller fragments without spin. Its barriers differed from our DFT code's by a mean 0.004 eV (0.6% of their mean size), and by at most 0.03."], "outcome": "The top is a saddle that was converged on DFT's forces, with a negative curvature along its mode. DFT relaxations from its two sides gave the structures before and after it. Those could stop at 0.05 eV/Å, so either may be a shelf and no true minimum.", "top_above_the_reactants_eV": {"rev-vdW-DF2": 0.11, "r²SCAN+rVV10": 0.11, "optB88-vdW": 0.07, "RPBE": 0.1, "range": "0.04 eV, of values near zero (0.04 eV without RPBE)"}, "reaction_energy_eV": {"rev-vdW-DF2": -1.59, "r²SCAN+rVV10": -1.52, "optB88-vdW": -1.69, "RPBE": -1.69, "range": "0.17 eV, 10% of their mean size (0.17 eV without RPBE)", "signs": "agree"}, "rates": {"about": "By transition-state theory, at kT/h over the highest in free energy of the top and the two sides, with no tunnelling, diffusion or count of equivalent paths. Where two fragments meet, a constant is per site, and is to be multiplied by both coverages. The adsorbate's atoms vibrate harmonically on a rigid slab, with imaginary modes and those under 50 cm⁻¹ raised to that, which understates the entropy of what is loosely bound.", "°C": [200, 300, 400], "forward": {"rev-vdW-DF2_zero_point_change_to_the_top_eV": -0.04, "rev-vdW-DF2_prefactor_over_the_top_at_300_°C_per_s": "1.0e+13", "log10_rate_constant_per_s": {"rev-vdW-DF2": [12.3, 12.5, 12.6], "r²SCAN+rVV10": [12.3, 12.4, 12.6], "optB88-vdW": [12.7, 12.8, 12.9], "RPBE": [12.3, 12.5, 12.6], "range": [0.4, 0.4, 0.3], "range_without_RPBE": [0.4, 0.4, 0.3]}}, "backward": {"rev-vdW-DF2_zero_point_change_to_the_top_eV": -0.02, "rev-vdW-DF2_prefactor_over_the_top_at_300_°C_per_s": "6.9e+12", "log10_rate_constant_per_s": {"rev-vdW-DF2": [-5.1, -2.0, 0.2], "r²SCAN+rVV10": [-4.4, -1.3, 0.8], "optB88-vdW": [-5.8, -2.5, -0.2], "RPBE": [-6.1, -2.8, -0.4], "range": [1.7, 1.5, 1.2], "range_without_RPBE": [1.4, 1.2, 1.0]}}}, "in_rev-vdW-DF2": {"apart": {"COH*": "C to 2 Al and 1 Cu; O to 1 Al", "C*": "C to 3 Al and 2 Cu", "OH*": "O to 2 Al"}, "along_the_path": {"before": {"eV_against_the_top_on_the_structures_mesh": -0.1, "parting_C1–O2_Å": 1.58, "bonded": "C to 2 Al and 1 Cu; O to 1 Al"}, "top": {"eV_against_the_top_on_the_structures_mesh": 0.0, "parting_C1–O2_Å": 1.92, "bonded": "C to 2 Al and 1 Cu; O to 1 Al"}, "after": {"eV_against_the_top_on_the_structures_mesh": -0.91, "parting_C1–O2_Å": 3.43, "bonded": "C to 2 Al and 2 Cu; O to 1 Al"}}, "at_the_top": {"bonds_to_the_slab_Å": {"C1–Al(s)": [1.98, 1.99], "C1–Cu(s)": [2.1], "O2–Al(s)": [1.84]}, "own_bonds_Å": {"O2–H3": 0.97}, "bader_charge_e": -2.03, "bader_charges_e": {"C1": -1.37, "O2": -1.21, "H3": 0.55}, "work_function_eV": {"clean": 4.09, "with_it": 4.09}, "d_band_centre_of_the_bonded_atoms_when_clean_eV": -3.91, "largest_move_of_a_slab_atom_Å": 0.45, "wavenumbers_cm-1": "280i 160 236 338 439 532 655 778 3633", "structure_Å": "C1 0.00 0.00 0.69; O2 1.66 -0.16 1.64; H3 1.51 -0.93 2.22; Cu(s) 0.62 0.17 -1.31; Al(s) -0.77 1.77 0.21; Al(s) -0.58 -1.81 0.15; Al(s) 2.68 -0.23 0.11"}}, "run_times": ["a search for a fragment's poses with the learned potential PET-MAD (118 atoms): 287 s on 16 vCPUs (AMD EPYC).", "a search for a step's saddles with the learned potential PET-MAD (118 atoms): 1,018 s on 16 vCPUs (Intel Xeon).", "rev-vdW-DF2 search for a saddle and its ends in our DFT code, with the learned potential PET-MAD choosing the steps, 2 runs (118 atoms): 376 to 1,708 s each on 16 vCPUs (AMD EPYC, Intel Xeon).", "rev-vdW-DF2 relaxation of a slab in our DFT code (115 atoms): 109 s on 16 vCPUs (Intel Xeon).", "rev-vdW-DF2 single point on a slab in our DFT code, with a search for lower electronic states, 3 runs (115 to 118 atoms): 61 to 696 s each on 16 vCPUs (AMD EPYC, Intel Xeon).", "r²SCAN+rVV10 single point on a slab in our DFT code, with a search for lower electronic states, 2 runs (115 to 118 atoms): 171 to 246 s each on 16 vCPUs (AMD EPYC).", "optB88-vdW single point on a slab in our DFT code, with a search for lower electronic states, 2 runs (115 to 118 atoms): 64 to 266 s each on 16 vCPUs (AMD EPYC, Intel Xeon).", "RPBE single point on a slab in our DFT code, with a search for lower electronic states, 2 runs (115 to 118 atoms): 43 to 107 s each on 16 vCPUs (AMD EPYC, Intel Xeon).", "searches for saddles and their ends with a learned potential, and not DFT (118 atoms): 32 s on one shared H100.", "rev-vdW-DF2 force constants of an adsorbate by finite differences in our DFT code (118 atoms): 1,027 s on 16 vCPUs (Intel Xeon)."]}